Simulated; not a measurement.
{"reaction": "[WO(C₆H₄O₂)(C₆H₅O₂)(OH)] + C₆H₆O₂ ⇌ [WO(C₆H₄O₂)(C₆H₅O₂)₂] + H₂O", "what": "Exchange of hydroxide, oxide or water for C₆H₆O₂, to give W(VI) with 3 × catecholate, at a net charge of 0", "ligand": {"name": "catecholate", "as_a_neutral_molecule": "C₆H₆O₂", "SMILES_without_its_movable_protons,_and_with_its_donors_numbered": "[O-:1]c1ccccc1[O-:2]"}, "about": "An equilibrium in water at 25 °C and infinite dilution, of the sort that decides what wet etches, cleans and polishes dissolve and keep in solution. A complex here has one central atom, and is given in its lowest form found, with whatever number of bound waters that has. Ions and ligands are crossed to fill series, so many of these species would really precipitate, polymerise or react further, or form too slowly to be seen, and none of that is considered.", "series": ["Exchange of hydroxide, oxide or water for C₆H₆O₂, to give M(VI) with 3 × catecholate, at a net charge of 0", "Exchange of hydroxide, oxide or water for L, with a charge of 0, to give W(VI) with 3 × L, at a net charge of 0", "Exchange of hydroxide, oxide or water for C₆H₆O₂, to give W(VI) with n × catecholate, at a net charge of 0", "Exchange of hydroxide, oxide or water for C₆H₆O₂, to give W(VI) with 3 × catecholate, at a net charge of q"], "method": {"solvent": "There are two models of the water, both inside a continuum. The fuller one gives each solute 12 explicit outer waters, beyond any that are bound to its centre. The other has no outer waters. The continuum has no hydrogen bonds, and hydrates small or highly charged ions too weakly, so without outer waters a reaction that neutralises charge is often too favourable by many powers of ten.", "structures": "The learned potential OrbMol-v2, with a cheap continuum and corrections from DFT, searched the number of bound waters, the donors, the protons' places, the shape and the conformation. The lowest forms were then relaxed in B3LYP-D4 by PySCF, in C-PCM water with SMD's radii, with def2-SVP on H to F, def2-TZVP on heavier atoms (less the main groups' f functions), and diffuse functions on N, chalcogens and halogens. They were ranked by their free energy in ωB97M-V, the main method, less 8 kJ/mol for each bound water, which is our estimate of its gain from outer waters. The lowest was given outer waters, as were any close second and any likely form with one or two more bound waters, which may last only among outer ones. The lowest of those was then taken, by that method and the potential's vibrations, or by DFT's own where those were in doubt. It's used in every method. The model with no outer waters uses the form from which that cluster was begun, which needn't be its own lowest. Except under its clusters, a species is described below as it is with no outer waters.", "outer_waters": "The learned potential searched about 250 arrangements of the outer waters on that form, and B3LYP-D4 relaxed the whole of the likeliest cluster in which the solute keeps its protons and ligands. Its vibrations are from one-sided differences of DFT's forces, less the potential's estimate of their anharmonic error. A solute X has the chemical potential of X(H₂O)₁₂, less that of (H₂O)₁₂ at a twelfth of the liquid's concentration. One minimum so stands for the liquid's many arrangements. Bound waters may come off as it relaxes, which leaves more than 12 outer ones, and those further ones are subtracted at water's own chemical potential. The solute's conformation isn't searched again among the waters, so it may keep an inner hydrogen bond that they would really open. A free ligand, or an ion with only water's ligands, usually has the mean of two or three independent searches. Any CCSD(T) value with outer waters is ωB97M-V's, plus what CCSD(T) changes in the reaction without them, in which each proton is for this counted as H₃O⁺ less H₂O. There is none if a species has another form among the waters.", "free_energies": "All methods share the terms for nuclear motion: a rigid rotor with B3LYP-D4's unscaled harmonic vibrations, from differences of its forces, with Grimme's free-rotor entropy for modes under about 100 cm⁻¹. Small imaginary wavenumbers, which waters' nearly free turns often give, count as real. The terms include the spin's multiplicity and the symmetry number, which for a complex and its clusters is that of its donors on the nearest ideal polyhedron, halved if it's chiral and its ligand isn't. A linear complex has the whole molecule's, if that is larger. Other forms, conformers and orbital degeneracy aren't counted. Solutes are at 1 mol/L, and water is the pure liquid.", "stand_ins": "So it searched again, with a closed-shell element standing in for the centre, for the outer waters of [WO(C₆H₄O₂)(C₆H₅O₂)(OH)], and for the outer waters of [WO(C₆H₄O₂)(C₆H₅O₂)₂]. DFT relaxed both results with the real element, and the second was taken if it was clearly lower or a new form.", "energies": "Final energies are single points by PySCF, in the def2-TZVPD basis with density fitting, in SMD's continuum of water at 25 °C, with SMD18's radii for Br and I and at least 2 Å for each metal. Elements past Kr have def2's scalar-relativistic core potentials, and there is no other relativity, no spin–orbit coupling and no counterpoise correction. The second continuum is C-PCM, with 1.2 times the van der Waals radii (1.32 Å for H, and at least 2.4 Å for metals) and no surface tensions. The values in a vacuum are on the same structures. There most ions with two or more negative charges don't bind their last electrons, which only the basis holds in. ", "water": "With outer waters, a water molecule's chemical potential is the step from (H₂O)₁₂ to (H₂O)₁₃, by the means of about 16 searches of each. Without them, it's that of one molecule in the continuum, at 55.34 mol/L.", "properties": "Charges, spins and Wiberg's bond orders are of ωB97M-V's orbitals in SMD, in intrinsic atomic orbitals that are built on the free atoms' Hartree–Fock orbitals. The frontier levels are that calculation's too, where the lowest empty one is often a diffuse state, and the dipole is about the centre of mass.", "tests": "Of 464 species that were searched again with twice the starts, 13 came out over 14 kJ/mol lower with outer waters, which is 2.5 powers of ten in a constant, and 13 as much higher. The largest fall was 25 kJ/mol. Of 925 searches of outer waters on ions that had several, 1 ended over 25 kJ/mol above their middle one, or the lower of two. Such a stray is left out, but wouldn't be noticed in a complex with a ligand, which nearly always has only one. In 189 reactions with no outer waters, ωB97M-V/def2-QZVPPD was 2.9 kJ/mol from the main method on average (4.2% of their free energies' mean size). In 189 reactions with no outer waters, ωB97M-V by Psi4 was 0.9 kJ/mol from the main method on average (1.3% of their free energies' mean size).", "runs": "The runs below include those on rival forms, whose warnings needn't apply to the forms that are used."}, "results": [{"model": "with 12 outer waters", "equation": "[WO(C₆H₄O₂)(C₆H₅O₂)(OH)] + C₆H₆O₂ ⇌ [WO(C₆H₄O₂)(C₆H₅O₂)₂] + H₂O", "known_error": "We found too few measured constants of this sort to check it. As a rough guide, this is the check of our binding constants. Against 553 binding constants that were measured, or follow from measured constants, ωB97M-V's values with 12 outer waters were 2.5 powers of ten off on average (50% of their mean size), with a mean error of +1.8.", "scatter": "Independent searches of one solute's outer waters scatter by about 6 kJ/mol, which here is a standard deviation of about 1.5 in the value.", "log₁₀ K of exchange": {"ωB97M-V": -5.0, "PBE0-D3(BJ)": -4.6, "r²SCAN-D4": -4.9}, "agreement": "The 3 methods agree in sign, and span 0.4, or 8% of ωB97M-V's value. They share the structures and the model of the water, whose errors aren't in that spread."}, {"model": "with no outer waters", "equation": "[WO(C₆H₄O₂)(C₆H₅O₂)(OH)] + C₆H₆O₂ ⇌ [WO(C₆H₄O₂)(C₆H₅O₂)₂] + H₂O", "known_error": "We found too few measured constants of this sort to check it. As a rough guide, this is the check of our binding constants. Against 553 binding constants that were measured, or follow from measured constants, ωB97M-V's values with no outer waters were 9.3 powers of ten off on average (185% of their mean size), with a mean error of +9.3.", "log₁₀ K of exchange": {"ωB97M-V": -1.7, "PBE0-D3(BJ)": -1.0, "r²SCAN-D4": -1.3, "LC-ωPBE-D3(BJ)": -1.2}, "agreement": "The 4 methods agree in sign, and span 0.7, or 41% of ωB97M-V's value. They share the structures and the model of the water, whose errors aren't in that spread.", "in_another_continuum": {"ωB97M-V in C-PCM": -2.4}}], "free_energy's_parts_kJ_per_mol": {"ωB97M-V energy in a vacuum": -26.1, "ωB97M-V SMD solvation": 10.8, "B3LYP-D4 nuclear motion, with spin and symmetry": 25.1, "total with no outer waters": 9.7, "ωB97M-V change to the model with outer waters": 18.6, "total with 12 outer waters": 28.3}, "species": [{"species": "[WO(C₆H₄O₂)(C₆H₅O₂)(OH)]", "spin": "singlet", "coordination_number": 6, "shape": "distorted octahedral", "opposite_each_other": ["O and phenolic OH of C₆H₅O₂", "OH and phenolic O of C₆H₄O₂", "phenolic O of C₆H₄O₂ and phenolic O of C₆H₅O₂"], "bonds_to_the_centre": [{"donor": "phenolic O of C₆H₅O₂", "B3LYP-D4_lengths_Å": [1.923], "ωB97M-V_bond_orders": [0.8]}, {"donor": "phenolic O of C₆H₄O₂", "B3LYP-D4_lengths_Å": [1.971, 1.983], "ωB97M-V_bond_orders": [0.71, 0.69]}, {"donor": "phenolic OH of C₆H₅O₂", "B3LYP-D4_lengths_Å": [2.445], "ωB97M-V_bond_orders": [0.15]}, {"donor": "O", "B3LYP-D4_lengths_Å": [1.715], "ωB97M-V_bond_orders": [1.79]}, {"donor": "OH", "B3LYP-D4_lengths_Å": [1.899], "ωB97M-V_bond_orders": [0.91]}], "ωB97M-V_charges_e": {"W": 2.11, "C₆H₅O₂": -0.26, "C₆H₄O₂": -0.92, "OH": -0.33, "O": -0.61}, "the_ligands'_movable_protons_are_on": {"phenolic O, bound to the centre": 1}, "most_positive_proton": {"on": "O", "ωB97M-V_charge_e": 0.447, "B3LYP-D4_bond_length_Å": 0.972}, "ωB97M-V_levels_eV": {"highest filled": -8.302, "lowest empty": -0.482}, "ωB97M-V_dipole_D": 9.86, "ωB97M-V_SMD_solvation_energy_kJ_per_mol": -82.0, "B3LYP-D4_zero_point_energy_kJ_per_mol": 532.7, "symmetry_number": 0.5, "searched": {"relaxations by the learned potential": 264, "constitutions ranked by DFT": 31, "forms that DFT began to relax": 9}, "other_forms": [{"form": "[WO(C₆H₄O₂)(C₆H₅O₂)(OH)(H₂O)]", "spin": "singlet", "shape": "octahedral", "donors": {"phenolic O of C₆H₄O₂": 2, "phenolic O of C₆H₅O₂": 1, "H₂O": 1, "OH": 1, "O": 1}, "the_ligands'_movable_protons_are_on": {"phenolic O": 1}, "free_energy_above_it_with_no_outer_waters_kJ_per_mol": {"ωB97M-V": 12.8, "PBE0-D3(BJ)": 11.3, "r²SCAN-D4": 9.7, "LC-ωPBE-D3(BJ)": 15.0}}], "forms_compared_with_outer_waters": {"about": "Each is from its own search, and as DFT left it. Their free energies are by ωB97M-V and the learned potential's vibrations, and are unsure by about 10 kJ/mol. ", "forms": [{"form": "[WO(C₆H₄O₂)(C₆H₅O₂)(OH)]", "spin": "singlet", "shape": "octahedral", "donors": {"phenolic O of C₆H₅O₂": 1, "phenolic OH of C₆H₅O₂": 1, "phenolic O of C₆H₄O₂": 2, "OH": 1, "O": 1}, "the_ligands'_movable_protons_are_on": {"phenolic O, bound to the centre": 1}, "free_energy_kJ_per_mol": 0}, {"form": "[WO(C₆H₄O₂)(C₆H₅O₂)(OH)(H₂O)]", "spin": "singlet", "shape": "octahedral", "donors": {"phenolic O of C₆H₄O₂": 2, "phenolic O of C₆H₅O₂": 1, "H₂O": 1, "OH": 1, "O": 1}, "the_ligands'_movable_protons_are_on": {"phenolic O": 1}, "free_energy_kJ_per_mol": 2}]}, "its_clusters_with_outer_waters": [{"hydrogen_bonds_given_to_the_outer_waters": 2, "hydrogen_bonds_taken_from_them": 2, "ωB97M-V_charge_on_them_e": 0.2, "B3LYP-D4_bonds_to_the_centre_Å": {"phenolic O of C₆H₅O₂": [1.933], "phenolic O of C₆H₄O₂": [1.99, 2.024], "phenolic OH of C₆H₅O₂": [2.329], "O": [1.722], "OH": [1.854]}, "ωB97M-V_chemical_potential_less_that_with_no_outer_waters_kJ_per_mol": -26.4}]}, {"species": "C₆H₆O₂", "spin": "singlet", "the_ligands'_movable_protons_are_on": {"phenolic O": 2}, "most_positive_proton": {"on": "O", "ωB97M-V_charge_e": 0.426, "B3LYP-D4_bond_length_Å": 0.97}, "ωB97M-V_most_negative_donor's_charge_e": -0.57, "ωB97M-V_levels_eV": {"highest filled": -8.312, "lowest empty": 1.026}, "ωB97M-V_dipole_D": 3.54, "ωB97M-V_SMD_solvation_energy_kJ_per_mol": -33.1, "B3LYP-D4_zero_point_energy_kJ_per_mol": 284.4, "symmetry_number": 1, "searched": {"relaxations by the learned potential": 132, "constitutions ranked by DFT": 1, "forms that DFT began to relax": 2}, "its_clusters_with_outer_waters": [{"hydrogen_bonds_given_to_the_outer_waters": 2, "hydrogen_bonds_taken_from_them": 3, "ωB97M-V_charge_on_them_e": 0.05, "ωB97M-V_chemical_potential_less_that_with_no_outer_waters_kJ_per_mol": 5.6}, {"hydrogen_bonds_given_to_the_outer_waters": 2, "hydrogen_bonds_taken_from_them": 3, "ωB97M-V_charge_on_them_e": 0.03, "ωB97M-V_chemical_potential_less_that_with_no_outer_waters_kJ_per_mol": 10.7}, {"hydrogen_bonds_given_to_the_outer_waters": 2, "hydrogen_bonds_taken_from_them": 3, "ωB97M-V_charge_on_them_e": 0.04, "ωB97M-V_chemical_potential_less_that_with_no_outer_waters_kJ_per_mol": 4.7}]}, {"species": "[WO(C₆H₄O₂)(C₆H₅O₂)₂]", "spin": "singlet", "coordination_number": 6, "shape": "distorted octahedral", "opposite_each_other": ["O and phenolic OH of C₆H₅O₂", "phenolic O of C₆H₄O₂ and phenolic O of C₆H₅O₂", "phenolic O of C₆H₄O₂ and phenolic O of C₆H₅O₂"], "bonds_to_the_centre": [{"donor": "phenolic O of C₆H₅O₂", "B3LYP-D4_lengths_Å": [1.893, 1.918], "ωB97M-V_bond_orders": [0.86, 0.83]}, {"donor": "phenolic O of C₆H₄O₂", "B3LYP-D4_lengths_Å": [1.969, 1.987], "ωB97M-V_bond_orders": [0.71, 0.66]}, {"donor": "phenolic OH of C₆H₅O₂", "B3LYP-D4_lengths_Å": [2.409], "ωB97M-V_bond_orders": [0.17]}, {"donor": "O", "B3LYP-D4_lengths_Å": [1.717], "ωB97M-V_bond_orders": [1.79]}], "ωB97M-V_charges_e": {"W": 2.1, "C₆H₅O₂, on average": -0.31, "C₆H₄O₂": -0.88, "O": -0.6}, "the_ligands'_movable_protons_are_on": {"phenolic O": 1, "phenolic O, bound to the centre": 1}, "most_positive_proton": {"on": "O", "ωB97M-V_charge_e": 0.449, "B3LYP-D4_bond_length_Å": 0.972}, "ωB97M-V_levels_eV": {"highest filled": -8.399, "lowest empty": -0.726}, "ωB97M-V_dipole_D": 8.47, "ωB97M-V_SMD_solvation_energy_kJ_per_mol": -73.5, "B3LYP-D4_zero_point_energy_kJ_per_mol": 758.3, "symmetry_number": 0.5, "searched": {"relaxations by the learned potential": 308, "constitutions ranked by DFT": 32, "forms that DFT began to relax": 9}, "other_forms": [{"form": "[WO(C₆H₄O₂)(C₆H₅O₂)₂(H₂O)]", "spin": "singlet", "shape": "octahedral", "donors": {"phenolic O of C₆H₅O₂": 2, "phenolic O of C₆H₄O₂": 2, "O": 1, "H₂O": 1}, "the_ligands'_movable_protons_are_on": {"phenolic O": 2}, "free_energy_above_it_with_no_outer_waters_kJ_per_mol": {"ωB97M-V": 15.7, "PBE0-D3(BJ)": 15.8, "r²SCAN-D4": 11.8, "LC-ωPBE-D3(BJ)": 19.2}}, {"form": "[WO(C₆H₅O₂)₃(OH)]", "spin": "singlet", "shape": "octahedral", "donors": {"phenolic O of C₆H₅O₂": 3, "phenolic OH of C₆H₅O₂": 1, "O": 1, "OH": 1}, "the_ligands'_movable_protons_are_on": {"phenolic O": 2, "phenolic O, bound to the centre": 1}, "free_energy_above_it_with_no_outer_waters_kJ_per_mol": {"ωB97M-V": 19.2, "PBE0-D3(BJ)": 22.4, "r²SCAN-D4": 20.5, "LC-ωPBE-D3(BJ)": 19.7}}], "B3LYP-D4_harmonic_wavenumbers_cm⁻¹": "8 19 30 55 62 87 100 145 150 164 173 207 214 218 234 248 254 273 276 296 304 333 355 367 371 454 456 465 483 530 547 560 566 569 573 579 586 596 617 641 650 663 676 746 752 760 763 770 770 819 822 843 880 881 881 883 889 913 961 964 968 970 1005 1008 1014 1031 1038 1051 1106 1107 1112 1146 1147 1149 1163 1203 1211 1234 1255 1277 1282 1286 1292 1299 1336 1381 1382 1392 1486 1492 1494 1504 1519 1520 1636 1641 1647 1648 1652 1659 3184 3185 3192 3193 3196 3200 3200 3205 3208 3208 3209 3213 3431 3752", "B3LYP-D4_atoms_Å": "W 0.000 0.000 0.000; O 2.722 0.288 -2.627; C 3.408 0.836 -1.592; C 4.799 0.964 -1.707; C 5.552 1.530 -0.677; C 4.925 1.979 0.491; C 3.540 1.862 0.618; C 2.784 1.298 -0.415; O 1.433 1.209 -0.263; H 5.276 0.606 -2.622; H 6.636 1.617 -0.789; H 5.510 2.418 1.302; H 3.019 2.201 1.516; O -0.957 -1.714 -0.162; C -0.918 -2.372 -1.347; C -1.460 -3.627 -1.603; C -1.330 -4.147 -2.901; C -0.673 -3.426 -3.905; C -0.127 -2.159 -3.642; C -0.262 -1.649 -2.357; O 0.201 -0.441 -1.927; H -1.967 -4.181 -0.811; H -1.746 -5.132 -3.125; H -0.581 -3.851 -4.907; H 0.389 -1.584 -4.414; O 1.866 -1.507 0.225; C 2.061 -1.875 1.529; C 3.026 -2.759 1.993; C 3.073 -3.027 3.367; C 2.170 -2.420 4.249; C 1.202 -1.528 3.774; C 1.156 -1.255 2.407; O 0.274 -0.380 1.860; H 3.721 -3.225 1.292; H 3.825 -3.721 3.750; H 2.218 -2.641 5.317; H 0.492 -1.039 4.443; O -1.315 1.098 0.104; H 2.530 -1.832 -0.406; H 1.783 0.094 -2.402", "its_clusters_with_outer_waters": [{"hydrogen_bonds_given_to_the_outer_waters": 2, "hydrogen_bonds_taken_from_them": 4, "ωB97M-V_charge_on_them_e": 0.08, "B3LYP-D4_bonds_to_the_centre_Å": {"phenolic O of C₆H₅O₂": [1.908, 1.92], "phenolic O of C₆H₄O₂": [1.972, 1.986], "phenolic OH of C₆H₅O₂": [2.311], "O": [1.728]}, "ωB97M-V_chemical_potential_less_that_with_no_outer_waters_kJ_per_mol": -9.9}], "the_first_cluster's_B3LYP-D4_atoms_Å": "W 0.000 0.000 0.000; O 1.806 3.200 -2.131; C 2.289 3.225 -0.858; C 3.466 3.943 -0.614; C 4.027 3.978 0.664; C 3.411 3.293 1.718; C 2.239 2.574 1.483; C 1.677 2.533 0.203; O 0.527 1.834 -0.004; H 3.932 4.471 -1.449; H 4.946 4.542 0.835; H 3.842 3.316 2.722; H 1.739 2.031 2.286; O 0.001 -1.918 -0.515; C 0.125 -2.224 -1.827; C 0.277 -3.499 -2.363; C 0.387 -3.622 -3.757; C 0.346 -2.494 -4.586; C 0.195 -1.207 -4.045; C 0.087 -1.094 -2.665; O -0.042 0.067 -1.971; H 0.310 -4.372 -1.707; H 0.508 -4.614 -4.198; H 0.435 -2.612 -5.669; H 0.172 -0.317 -4.675; O 2.272 -0.296 -0.304; C 2.886 -0.781 0.807; C 4.231 -1.120 0.917; C 4.699 -1.589 2.153; C 3.839 -1.708 3.253; C 2.488 -1.364 3.139; C 2.023 -0.902 1.910; O 0.738 -0.519 1.695; H 4.895 -1.017 0.058; H 5.752 -1.861 2.254; H 4.224 -2.073 4.208; H 1.800 -1.446 3.983; O -1.650 0.182 0.478; H 2.755 -0.478 -1.227; H 0.844 2.928 -2.234; O -2.779 2.682 1.232; H -2.458 1.782 1.030; H -2.575 3.198 0.418; O -1.939 4.160 -0.958; H -2.550 4.818 -1.322; H -1.199 4.677 -0.547; O 0.087 5.425 0.348; H 0.990 5.445 -0.004; H -0.112 6.338 0.680; O 3.372 -0.748 -2.491; H 3.311 0.084 -3.053; H 2.828 -1.409 -2.948; O -0.722 7.768 1.465; H -1.113 7.346 2.272; H -0.014 8.341 1.794; O -0.771 4.001 2.617; H -0.323 4.406 1.842; H -1.499 3.473 2.210; O 1.697 1.516 -6.138; H 1.098 2.271 -5.894; H 2.184 1.824 -6.917; O 0.121 3.578 -5.287; H 0.806 4.211 -4.975; H -0.253 3.217 -4.452; O 3.245 1.511 -3.854; H 2.750 2.124 -3.271; H 2.719 1.477 -4.690; O -0.661 2.622 -2.803; H -1.225 3.107 -2.152; H -0.681 1.672 -2.569; O -1.834 6.341 3.524; H -1.467 5.451 3.277; H -1.489 6.522 4.412; O 2.094 5.178 -4.073; H 2.111 4.540 -3.326; H 2.960 5.084 -4.498"}], "run_times": ["a search by a learned potential (OrbMol-v2, with a cheap continuum), with single points and forces by B3LYP-D4 in C-PCM water in PySCF, 2 runs (38 to 49 atoms): 1,697 to 3,508 s each on 16 vCPUs (AMD EPYC, Intel Xeon).", "relaxation of the likeliest forms by B3LYP-D4 in C-PCM water, in PySCF, 2 runs (35 to 46 atoms): 1,580 to 3,652 s each on 16 vCPUs (AMD EPYC, Intel Xeon).", "a search by a learned potential (OrbMol-v2, with a cheap continuum), with single points by B3LYP-D4 in C-PCM water in PySCF, 2 runs (3 to 14 atoms): 18 to 140 s each on 8 vCPUs (AMD EPYC).", "relaxation of the likeliest forms by B3LYP-D4 in C-PCM water, in PySCF, 2 runs (3 to 14 atoms): 17 to 51 s each on 4 vCPUs (AMD EPYC).", "vibrations by B3LYP-D4 in C-PCM water, in PySCF, 2 runs (3 to 14 atoms): 5 to 352 s each on 4 vCPUs (AMD EPYC).", "def2-TZVPD single points in PySCF, in four functionals in SMD water, and in ωB97M-V also in C-PCM and a vacuum, 3 runs (3 to 14 atoms): 11 to 220 s each on 4 vCPUs (AMD EPYC).", "def2-TZVPD single points in PySCF, in four functionals in SMD water, and in ωB97M-V also in C-PCM and a vacuum, 5 runs (32 to 40 atoms): 872 to 3,927 s each on 16 vCPUs (AMD EPYC).", "def2-TZVPD single points in PySCF, in four functionals in SMD water, and in ωB97M-V also in C-PCM and a vacuum (29 atoms): 1,711 s on 8 vCPUs (AMD EPYC).", "vibrations by B3LYP-D4 in C-PCM water, in PySCF (29 atoms): 2,072 s on 16 vCPUs (AMD EPYC).", "vibrations by B3LYP-D4 in C-PCM water, in PySCF, 7 runs (32 to 43 atoms): 1,766 to 3,086 s each on 32 vCPUs (AMD EPYC, Intel Xeon).", "a search for forms with more bound waters by a learned potential (OrbMol-v2, with a cheap continuum), with single points by B3LYP-D4 in C-PCM water in PySCF (35 atoms): 220 s on 8 vCPUs (Intel Xeon).", "a search of outer waters by a learned potential (OrbMol-v2, with a cheap continuum), 6 runs (50 to 76 atoms): 992 to 2,118 s each on 32 vCPUs (AMD EPYC).", "relaxation with outer waters by B3LYP-D4 in C-PCM water, in PySCF, 6 runs (65 to 76 atoms): 1,734 to 6,476 s each on 32 vCPUs (AMD EPYC, Intel Xeon).", "a search of outer waters by a learned potential (OrbMol-v2, with a cheap continuum), with a closed-shell stand-in for the centre, 3 runs (65 to 76 atoms): 1,336 to 3,305 s each on 32 vCPUs (AMD EPYC, Intel Xeon).", "def2-TZVPD single points in PySCF, in three functionals in SMD water, 3 runs (65 to 76 atoms): 1,836 to 3,178 s each on 60 vCPUs (AMD EPYC, Intel Xeon).", "vibrations with outer waters by B3LYP-D4 in C-PCM water, in PySCF, 17 runs (50 to 76 atoms): 1,084 to 10,604 s each on 32 vCPUs (AMD EPYC, Intel Xeon).", "relaxation with outer waters by B3LYP-D4 in C-PCM water, in PySCF, 3 runs (50 atoms): 470 to 741 s each on 16 vCPUs (AMD EPYC).", "def2-TZVPD single points in PySCF, in three functionals in SMD water, 3 runs (50 atoms): 753 to 996 s each on 16 vCPUs (AMD EPYC, Intel Xeon).", "def2-TZVPD single points in PySCF, in four functionals in SMD water, and in ωB97M-V also in C-PCM and a vacuum, 2 runs (43 atoms): 2,703 to 3,323 s each on 32 vCPUs (AMD EPYC, Intel Xeon).", "a search for forms with more bound waters by a learned potential (OrbMol-v2, with a cheap continuum), with single points by B3LYP-D4 in C-PCM water in PySCF (43 atoms): 212 s on 16 vCPUs (Intel Xeon)."]}